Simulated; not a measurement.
{"formula": "Ca3WO6", "space_group": "P2_1/c", "property": "relaxed structure and ground state", "method": {"name": "optB86b-vdW", "program": "VASP 6.6.1", "in_general": "The crystal is relaxed with density functional theory in VASP, a plane-wave PAW code, using optB86b-vdW, a nonlocal van der Waals functional, with spin. DFT starts from a learned potential's guess (PET-MAD or PET-OMat) where that lies near the starting structure, and from the starting structure too where the guess goes far. A few collinear magnetic orders are tried wherever a moment survives, and the relaxation keeps the starting symmetry unless such an order lowers it. All this is at 0 K, for perfectly ordered crystals, without zero-point energy, spin–orbit coupling or a Hubbard U. VASP gives the energies, forces and stresses, and our own optimiser moves the atoms and the cell, with the stress corrected for the finite cutoff."}, "values": {"volume_Å3_per_atom": 12.82, "density_g_per_cm3": 5.18, "formation_energy_eV_per_atom": -3.032, "band_gap_eV": 3.19, "least_direct_gap_eV": 3.39, "magnetic_order": "none"}, "structure": {"cell": {"a": 5.521, "b": 5.817, "c": 9.685, "beta": 124.44}, "sites": [["Ca", "2a", 0, 0, 0], ["Ca", "4e", 0.2263, 0.0595, 0.7431], ["W", "2d", 0.5, 0, 0.5], ["O", "4e", 0.1631, 0.1755, 0.4489], ["O", "4e", 0.2604, 0.7234, 0.4273], ["O", "4e", 0.3918, 0.0551, 0.2743]], "relaxed_in": "optB86b-vdW", "starting_structure": "a measured one from the Crystallography Open Database", "before_relaxation": {"space_group": "P2_1/c", "cell": {"a": 5.552, "b": 5.81, "c": 9.728, "beta": 124.61}, "sites": [["Ca", "2a", 0, 0, 0], ["Ca", "4e", 0.2294, 0.0569, 0.7442], ["W", "2d", 0.5, 0, 0.5], ["O", "4e", 0.1676, 0.1755, 0.4505], ["O", "4e", 0.2641, 0.7248, 0.4306], ["O", "4e", 0.387, 0.0526, 0.2746]]}}, "measured": ["Measured at an unlisted temperature: a = 5.552 Å, b = 5.810 Å, c = 9.728 Å and β = 124.61° (Day et al., Journal of Solid State Chemistry, 2011; COD 1563081). The relaxed volume is 0.7% smaller. In the measured cell, the relaxed fractional coordinates put every atom within 0.04 Å of its measured place."], "notes_on_the_results": {"notes": ["Relaxed Ca₃WO₆: space group P2_1/c, 20 atoms in the primitive cell, 12.82 Å³ per atom, 5.18 g/cm³", "Neighbours: Ca1 has 6 O (2 at 2.26, 2 at 2.31 and 2 at 2.32 Å) [CaO₆ octahedron, angles 85 to 95°]. Ca2 has 8 O at 2.31 to 2.98 Å [1 more O at 3.39 Å]. W has 6 O (2 at 1.92 and 4 at 1.94 Å) [WO₆ octahedron]. O1 has 1 W at 1.92 Å and 4 Ca (2 at 2.26 to 2.33 and 2 at 2.69 to 2.75 Å). O2 has 1 W at 1.94 Å and 4 Ca (3 at 2.32 to 2.55 and 1 at 2.98 Å). O3 has 1 W at 1.94 Å and 3 Ca (2 at 2.31 and 1 at 2.37 Å). The shortest Ca–Ca distance is 3.22 Å and Ca–W 3.28 Å.", "Formation energy: −3.032 eV per atom, from fcc Ca (space group Fm-3m), bcc W (space group Im-3m) and O₂ molecules.", "Magnetism: no moments survive from a start with parallel spins.", "Band gap (optB86b-vdW): 3.19 eV, indirect, from the zone-boundary point k = (0.5, 0, 0) to Γ. The least direct gap is 3.39 eV, at Γ. Here k is in the reciprocal axes of the conventional cell."]}, "run_times": {"this_calculation": ["VASP, optB86b-vdW single point, 2 runs (20 atoms): 91 s (24 k-points, spin-polarised, light settings) and 2.8 min (72 k-points) on 32 vCPUs.", "The learned potential PET-OMat, finite-difference Hessian to precondition DFT's relaxation (20 atoms): 9 s on 4 vCPUs (Intel Xeon).", "VASP, optB86b-vdW relaxation (20 atoms, 24 k-points, 3 steps): 2.6 min on 32 vCPUs (Intel Xeon).", "VASP, optB86b-vdW single point with band energies (20 atoms, 36 k-points, bands at 148 k-points): 8.3 min on 32 vCPUs (AMD EPYC).", "Together these used 8.2 vCPU-hours."]}}